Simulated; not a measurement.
{"formula": "NiTiF6", "space_group": "Fm-3m", "property": "refractive index and optical absorption", "method": {"name": "r²SCAN+U by independent particles, moved to HSE06's gap, without excitons, local fields, phonons or spin–orbit coupling", "program": "dft", "known_error": "We have no test on magnets, and in our tests on 54 other crystals with direct gaps over 1.2 eV, it missed the refractive index measured below the gap by 3% on average."}, "notes": ["In a magnet one shift for all transitions is crude, and those within an ion's own shell, which colour many such crystals, are missing.", "The onsets share the error of HSE06's gap. In our tests on 44 magnetic insulators of 3d metals, HSE06 missed the measured gap, mostly an edge of absorption, by 0.7 eV on average, and was usually too wide.", "The remaining notes are on the crystal's structure and ground state.", "In our tests on five chlorides and bromides, the gap in r²SCAN with a U was up to 1.5 eV too narrow. We have tested no fluoride, whose gap may be several eV too narrow.", "r²SCAN+U can choose the wrong magnetic order, or give one to a crystal that really has none."], "caution": "Some of these results are doubtful; see the notes after them.", "structure": {"cell": {"a": 7.72}, "sites": [["Ni", "4a", 0, 0, 0], ["Ti", "4b", 0.5, 0.5, 0.5], ["F", "24e", 0.2578, 0, 0]], "relaxed_in": "r²SCAN+U (U = 2.4 eV on Ni and 1.4 eV on Ti)", "starting_structure": "a calculated one from the Alexandria database"}, "values": {"refractive_index_at_long_wavelengths": 1.55, "electronic_permittivity": 2.42, "refractive_index_at_589_nm": 1.58, "abbe_number": 34, "onset_of_direct_absorption_at_1_per_μm_eV": 5.19, "onset_above_band_gap_eV": 0.0, "onset_of_direct_absorption_at_10_per_μm_eV": 5.26, "direct_absorption_at_589_nm_per_μm": 0, "efficiency_of_an_ideal_solar_cell_0.5_μm_thick_by_direct_absorption_percent": 0.0}, "ground_state": {"method": "r²SCAN+U", "program": "dft", "energy_above_hull_meV_per_atom": 11, "magnetic_order": "antiferromagnetic"}, "notes_on_the_results": {"notes": ["Every transition is moved up by 1.00 eV, which makes the least direct gap 5.19 eV, as in HSE06. That is also its band gap.", "The transition across r²SCAN+U's least direct gap is weak: its Kane energy 2|p|²/m is 0.08 eV, as a mean over polarisations. That is summed over the 2 transitions within about 0.03 eV of the lowest. The first transition at that point whose mean Kane energy is 1 eV or more lies 1.87 eV higher. But absorption is strong just above that gap, so the transition across the least direct gap doesn't describe the edge.", "Some polarisation reaches 1 per μm at 5.19 eV, and at 5.27 eV all of them do, a spread of 0.08 eV.", "Up to 12 eV, the mean ε₂, smoothed by 0.1 eV, has 6 peaks, of which the lowest in energy and the most prominent are 1.6 at 5.4 eV, 5.4 at 7.1 eV, 2.0 at 8.3 eV and 2.0 at 10.1 eV.", "The order of its spins splits polarisations that the given structure makes alike, so the spread of the onsets is unsure, and the birefringence may owe something to that order.", "The remaining notes are on the crystal's structure and ground state.", "The crystal lies 11 meV per atom above another structure of this formula, one from our own calculations in space group R-3."]}, "run_times": {"this_property": ["HSE06 single point with band energies (16 atoms, 25 k-points, bands at 3 k-points, spin-polarised): 29 s on 16 vCPUs (AMD EPYC).", "r²SCAN+U single point with independent-particle optics, 2 runs (16 atoms, 256 k-points, spin-polarised): 15 s (1 k-point for the optics, 49 empty bands) and 5.3 min (70 empty bands, k·p interpolation between the k-points) on 16 vCPUs (AMD EPYC).", "Together these used 97 vCPU-minutes."]}}